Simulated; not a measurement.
{"formula": "InSnVBr6", "space_group": "P312", "property": "relaxed structure and formation energy", "method": {"name": "r²SCAN+U+rVV10 (U = 1 eV on V)", "program": "dft", "known_error": "On oxides and halides with a U in our tests, it missed measured formation enthalpies by 0.03 eV per atom and volumes by 2% on average. Its competing phases and elements may have used any of our builds. Put on one zero, their energies agreed within 0.13 meV per atom in nine of ten, but about one magnetic run in fifty ended in another state."}, "notes": ["A learned potential took the relaxation's first steps, and DFT finished it. No distortion of lower symmetry was looked for, except any that an order of spins or orbitals brings, so the crystal may be unstable against one.", "The values with spin–orbit coupling rest on a further run, with no atom moved and the spins started along c. All the others leave it out.", "The hull is built from a list of measured and predicted phases of these elements, in the same method. Most of those were relaxed by a learned potential and then loosely by DFT, which in a few left the potential's cell as it was.", "The energies of the metals with a U, and of O₂, F₂ and Cl₂, each have a shift that is fitted to measured formation enthalpies.", "Our list of phases has no other structure of this formula, so none was compared.", "Its gap is called direct or indirect in the zone of the magnetic cell, which is twice as large as the crystal's primitive cell and folds its bands.", "In our tests on five chlorides and bromides, the gap in r²SCAN with a U was up to 1.5 eV too narrow.", "r²SCAN+U+rVV10 can choose the wrong magnetic order, or give one to a crystal that really has none."], "caution": "Some of these results are doubtful; see the notes after them.", "values": {"formation_energy_eV_per_atom": -0.871, "energy_above_hull_meV_per_atom": 118, "band_gap_eV": 0.13, "gap_is_direct": false, "least_direct_gap_eV": 0.37, "density_g_per_cm3": 4.36, "volume_Å3_per_atom": 32.31, "magnetic_order": "antiferromagnetic", "kind_of_order_is_decided_in_this_method": true, "net_moment_μB_per_formula_unit": 0.0, "formation_energy_with_spin_orbit_eV_per_atom": -0.864, "band_gap_with_spin_orbit_eV": 0.11, "dimensions_of_bonding": 3, "is_polar": false, "nearest_neighbours_Å": {"V–Br": 2.62, "Sn–Br": 2.82, "In–Br": 3.17}, "neighbours": {"In": "6 Br at 3.17 Å [InBr₆ octahedron, angles 88 to 95°]", "Sn": "6 Br at 2.82 Å [SnBr₆ octahedron, angles 80 to 95°]", "V": "6 Br at 2.62 Å [VBr₆ octahedron, angles 87 to 94°]", "Br": "1 V at 2.62 Å, 1 Sn at 2.82 Å (V–Br–Sn 96°) and 1 In at 3.17 Å"}, "lowest_mixture_of_other_formulas": [{"formula": "InBr3", "space_group": "C2/m", "share_of_atoms": 0.444, "formation_energy_eV_per_atom": -1.007, "structure_is_from": "the Materials Project"}, {"formula": "VBr2", "space_group": "P-3m1", "share_of_atoms": 0.333, "formation_energy_eV_per_atom": -1.209, "structure_is_from": "the Materials Project"}, {"formula": "SnBr2", "space_group": "Pnma", "share_of_atoms": 0.167, "formation_energy_eV_per_atom": -0.832, "structure_is_from": "the Materials Project"}, {"formula": "Sn", "share_of_atoms": 0.056}], "energy_above_that_mixture_meV_per_atom": 118}, "structure": {"cell": {"a": 7.031, "c": 6.79}, "sites": [["In", "1a", 0, 0, 0], ["Sn", "1d", "1/3", "2/3", 0.5], ["V", "1f", "2/3", "1/3", 0.5], ["Br", "6l", 0.3747, 0.0225, 0.7258]], "relaxed_in": "r²SCAN+U+rVV10 (U = 1 eV on V)", "before_relaxation": {"source": "a calculated one from the Alexandria database", "space_group": "P312", "cell": {"a": 7.25, "c": 6.914}, "sites": [["In", "1a", 0, 0, 0], ["Sn", "1d", "1/3", "2/3", 0.5], ["V", "1f", "2/3", "1/3", 0.5], ["Br", "6l", 0.3854, 0.039, 0.7177]]}}, "notes_on_the_results": {"notes": ["Through its 6 Br, In shares corners with 6 Sn and 6 V. Through its 6 Br, Sn shares edges with 3 V, and corners with 6 In. Through its 6 Br, V shares edges with 3 Sn, and corners with 6 In.", "The formation energy is relative to fcc In, grey Sn, V's fitted energy and solid Br₂.", "Occupations of the d shells' natural orbitals, out of 1 for each spin, with U = 1 eV on V: V, majority 0.93, 0.92 × 2, 0.20 × 2 and minority 0.15 × 2, 0.04 × 3.", "The electrons with a U may settle in several states, and this is the lowest that a search found in this cell."]}, "run_times": {"relaxation_and_ground_state": ["The learned potential PET-OMat, first guess at the structure, which DFT may not use (9 atoms): 7 s on 4 vCPUs (Intel Xeon).", "r²SCAN+U+rVV10 single point, 8 runs: from 15 s to 57 s (both of those: 9 atoms, 4×4×4 k-mesh, spin-polarised) on 4 vCPUs, summing to 3.6 min.", "r²SCAN+U+rVV10 single point, 5 runs (spin-polarised, light settings): from 11 s (18 atoms, 32 k-points) to 31 s (36 atoms, 16 k-points) on 16 vCPUs (Intel Xeon), summing to 90 s.", "r²SCAN+U+rVV10 search for the lowest filling of the orbitals, 2 runs (spin-polarised, light settings): 21 s (9 atoms, 12 k-points) and 32 s (18 atoms, 4 k-points) on 4 vCPUs (Intel Xeon).", "r²SCAN+U+rVV10 relaxation, 5 runs (spin-polarised): from 38 s (9 atoms, 128 k-points, 5 steps) to 1.8 min (18 atoms, 160 k-points, 4 steps) on 16 vCPUs (Intel Xeon), summing to 5.3 min.", "r²SCAN+U+rVV10 single point with band energies, 4 runs (18 atoms, spin-polarised): from 16 s (24 k-points, bands at 12 k-points) to 2.1 min (160 k-points, bands at 30 k-points) on 16 vCPUs (Intel Xeon), summing to 6.2 min.", "r²SCAN+U+rVV10+SOC single point with band energies (18 atoms, 24 k-points, bands at 12 k-points): 37 s on 16 vCPUs (AMD EPYC).", "Together these used 3.9 vCPU-hours."]}}